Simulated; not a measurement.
{"formula": "V2O3F3", "space_group": "P1", "property": "Bader charges", "method": {"name": "r²SCAN+U (U = 1 eV on V), with Bader's analysis of the density", "program": "our DFT code", "known_error": "In our tests on over 100 crystals, our DFT code's and VASP's mean charges of an element differed by 0.01 e in the median, and by about 0.3 e at most, in perchlorates, where our DFT code's match a calculation with all the electrons."}, "notes": ["Sites are numbered by element in the order of the structure's list, and are given only where an element's atoms differ by 0.05 e or more.", "A Bader charge is not an oxidation state: in a salt it's usually smaller, and in an alloy it also counts how the atoms share the space.", "Our own script averages the atoms' charges, and gives any maximum of the density on a bond between two like atoms of a non-metal or metalloid to those atoms.", "The remaining notes are on the crystal's structure and ground state.", "r²SCAN+U can choose the wrong magnetic order, or give one to a crystal that really has none.", "A U can give moments to a compound with one d electron that really has none, as it does the metal SrVO₃, and VO₂, whose ions really pair."], "caution": "The crystal's structure or ground state is in some doubt; see the notes after the results.", "values": {"mean_charges_e": {"V": 2.36, "O": -0.87, "F": -0.7}, "charges_of_unlike_sites_e": {"V1": 2.4, "V2": 2.43, "V3": 2.29, "V4": 2.45, "V5": 2.3, "V6": 2.28, "O1": -0.88, "O2": -0.84, "O3": -0.87, "O4": -0.9, "O5": -0.88, "O6": -0.85, "O7": -0.87, "O8": -0.88, "O9": -0.89}, "mean_basin_volumes_Å3": {"V": 6.7, "O": 14.6, "F": 13.6}}, "structure": {"cell": {"a": 5.133, "b": 5.17, "c": 12.953, "alpha": 90.33, "beta": 90.2, "gamma": 119.96}, "sites": [["V", "1a", 0, 0, 0], ["V", "1a", 0.0065, 0.8999, 0.4984], ["V", "1a", 0.2924, 0.5906, 0.6734], ["V", "1a", 0.3616, 0.6628, 0.1637], ["V", "1a", 0.6423, 0.2854, 0.8253], ["V", "1a", 0.6755, 0.2531, 0.3392], ["O", "1a", 0.2198, 0.8467, 0.5809], ["O", "1a", 0.2235, 0.2573, 0.0813], ["O", "1a", 0.4071, 0.9289, 0.2448], ["O", "1a", 0.4391, 0.3617, 0.7454], ["O", "1a", 0.6552, 0.8348, 0.0861], ["O", "1a", 0.7509, 0.0492, 0.413], ["O", "1a", 0.8913, 0.1746, 0.9214], ["O", "1a", 0.9014, 0.623, 0.4142], ["O", "1a", 1.0142, 0.514, 0.7522], ["F", "1a", 0.0748, 0.2716, 0.5773], ["F", "1a", 0.0837, 0.6829, 0.078], ["F", "1a", 0.3085, 0.0083, 0.9136], ["F", "1a", 0.3185, 0.1939, 0.4172], ["F", "1a", 0.5383, 0.5032, 0.2496], ["F", "1a", 0.5931, 0.9378, 0.748], ["F", "1a", 0.654, 0.7045, 0.577], ["F", "1a", 0.7375, 0.5958, 0.9213], ["F", "1a", 0.9799, 0.3628, 0.2393]], "relaxed_in": "r²SCAN+U (U = 1 eV on V)", "starting_structure": "a calculated one from the Materials Project"}, "ground_state": {"method": "r²SCAN+U", "program": "our DFT code", "energy_above_hull_meV_per_atom": 13, "magnetic_order": "antiferromagnetic"}, "notes_on_the_results": {"notes": ["The remaining notes are on the crystal's structure and ground state.", "Another structure of this formula, one built by analogy in space group P-1, is large and not calculated here, and lies about 7 meV per atom below the crystal by learned potentials' estimate. The estimate rests on a structure that a learned potential relaxed, and DFT didn't."]}, "run_times": {"this_property": ["Our DFT code, r²SCAN+U single point with Bader charges (48 atoms, 96 k-points, spin-polarised): 8.1 min on 16 vCPUs (AMD EPYC)."]}}